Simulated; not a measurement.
{"formula": "DyCr4Al8", "space_group": "I4/mmm", "property": "relaxed structure and formation energy", "method": {"name": "r²SCAN", "program": "our DFT code", "known_error": "On magnetic metals in our tests, it missed measured formation enthalpies by 0.08 eV per atom and volumes by 2% on average. Its competing phases and elements may have used one too. Put on one zero, their energies agreed within 0.13 meV per atom in nine of ten, but about one magnetic run in fifty ended in another state."}, "notes": ["A learned potential took the relaxation's first steps, and DFT finished it. No distortion of lower symmetry was looked for, except any that an order of spins or orbitals brings, so the crystal may be unstable against one.", "The hull is built from a list of measured and predicted phases of these elements, in the same method. Most of those were relaxed by a learned potential and then loosely by DFT, which in a few left the potential's cell as it was.", "The states at the Fermi level are averaged over about 0.1 eV.", "A label such as Al1 counts that element's sites, in the structure's order.", "Our list of phases has no other structure of this formula, so none was compared.", "Dy is calculated as trivalent, with its 4f electrons held in the core, so their moment and levels are left out. Its PAW file is pslibrary's, regenerated with an added f projector that was set by agreement with VASP.", "Holding 4f in the core leaves false steps in formation energy from one lanthanide to the next. The energy above the hull mostly cancels these steps. r²SCAN puts the magnetic metals Cr, Fe and Co too low in energy beside many of their compounds, so one that has been made can seem unstable, most of all where that element is among its competing phases. In our tests, the formation energies of CoSb, Co₂P, Zr₂Co, HfCo₂, FeGe, FeSi and Cr₃Si lay about 0.1 to 0.2 eV per atom above measured ones, but those of Pt's alloys with Cr or Fe (CrPt₃, FePt, FePt₃ and Fe₃Pt) lay about as far below. A frozen 4f shell overstates the lanthanides' contraction. In our r²SCAN tests against measured cells, insulators' volumes were typically 2% too large with Pr or Nd and 1 to 2% too small with Dy to Tm, against 0.5% too large with Y, La or Lu.", "r²SCAN can give a metal moments that are too large, or that the real one lacks, and can choose the wrong order."], "values": {"formation_energy_eV_per_atom": -0.308, "energy_above_hull_meV_per_atom": 0, "band_gap_eV": 0.0, "states_at_fermi_level_per_eV_per_atom": 0.28, "unenhanced_sommerfeld_coefficient_mJ_per_K2_per_mol_of_atoms": 0.66, "density_g_per_cm3": 4.63, "volume_Å3_per_atom": 16.18, "magnetic_order_without_4f_moments": "antiferromagnetic", "kind_of_order_is_decided_in_this_method": true, "net_moment_without_4f_moments_μB_per_formula_unit": 0.0, "dimensions_of_bonding": 3, "is_polar": false, "nearest_neighbours_Å": {"Cr–Cr": 2.59, "Cr–Al": 2.61, "Al–Al": 2.73, "Dy–Al": 3.14}, "neighbours": {"Dy": "12 Al (4 at 3.14 and 8 at 3.29 Å) and 8 Cr at 3.44 Å", "Cr": "2 Cr at 2.59 Å, 8 Al (4 at 2.61 and 4 at 2.75 Å) and 2 Dy at 3.44 Å [icosahedron]", "Al1": "9 Al (5 at 2.73 to 2.83 and 4 at 3.23 Å), 4 Cr at 2.75 Å and 1 Dy at 3.14 Å", "Al2": "4 Cr at 2.61 Å, 6 Al (2 at 2.82, 2 at 2.83 and 2 at 2.87 Å) and 2 Dy at 3.29 Å [distorted icosahedron]"}, "lowest_mixture_of_other_formulas": [{"formula": "CrAl", "space_group": "Pm-3m", "share_of_atoms": 0.462, "formation_energy_eV_per_atom": -0.232, "structure_is_by_analogy": true}, {"formula": "CrAl3", "space_group": "I4/mmm", "share_of_atoms": 0.308, "formation_energy_eV_per_atom": -0.201, "structure_is_from": "the Materials Project"}, {"formula": "DyAl2", "space_group": "Fd-3m", "share_of_atoms": 0.231, "formation_energy_eV_per_atom": -0.591, "structure_is_from": "the Materials Project"}], "energy_above_that_mixture_meV_per_atom": -3}, "structure": {"cell": {"a": 9.006, "c": 5.187}, "sites": [["Dy", "2a", 0, 0, 0], ["Cr", "8f", 0.25, 0.25, 0.25], ["Al", "8i", 0.3485, 0, 0], ["Al", "8j", 0.2747, 0.5, 0]], "relaxed_in": "r²SCAN", "before_relaxation": {"source": "a calculated one from the Materials Project", "space_group": "I4/mmm", "cell": {"a": 8.929, "c": 5.04}, "sites": [["Dy", "2a", 0, 0, 0], ["Cr", "8f", 0.25, 0.25, 0.25], ["Al", "8i", 0.3375, 0, 0], ["Al", "8j", 0.278, 0.5, 0]]}}, "notes_on_the_results": {"notes": ["The formation energy is relative to hcp Dy (taken without spin, though weak 5d moments would lower it by about 20 meV per atom), antiferromagnetic bcc Cr and fcc Al.", "The relaxed crystal is itself among the listed phases, one from the Materials Project, and the Materials Project or the COD lists a sample in its space group."]}, "run_times": {"relaxation_and_ground_state": ["The learned potential PET-OMat, first guess at the structure, which DFT may not use (13 atoms): 8 s on 4 vCPUs (AMD EPYC).", "Our DFT code, r²SCAN single point, 6 runs (13 atoms): from 10 s (45 k-points, spin-polarised) to 22 s (256 k-points, spin-polarised, light settings) on 4 vCPUs (AMD EPYC), summing to 85 s.", "Our DFT code, r²SCAN single point, 21 runs (spin-polarised): from 8 s (13 atoms, 180 k-points, light settings) to 53 s (26 atoms, 128 k-points, light settings) on 16 vCPUs (AMD EPYC), summing to 6.7 min.", "Our DFT code, r²SCAN relaxation, 5 runs (spin-polarised): from 12 s (13 atoms, 180 k-points, 5 steps) to 69 s (26 atoms, 100 k-points, 9 steps) on 16 vCPUs (AMD EPYC), summing to 2.9 min.", "Our DFT code, r²SCAN single point with band energies (26 atoms, 250 k-points, bands at 77 k-points, spin-polarised): 37 s on 16 vCPUs (AMD EPYC).", "Together these used 2.8 vCPU-hours."]}}